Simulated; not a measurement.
{"formula": "C6H8ClNO2", "space_group": "P-1", "property": "spin–orbit splittings at the band edges", "method": {"name": "r²SCAN with spin–orbit coupling", "program": "dft", "known_error": "In our tests on 11 semiconductors with no atom heavier than tellurium, r²SCAN's split-off energies were typically 5% under the measured ones (in Carrier and Wei, arXiv:cond-mat/0403409), while its gaps are usually too narrow, and its spin splittings have had only one test against measurement (Sakano et al., arXiv:1205.3005)."}, "notes": ["The bands, and so the gap, were made self-consistent with spin–orbit coupling, with no atom moved.", "The crystal has an inversion, which with time reversal keeps every level twofold, so no band's spins are split.", "Coordinates of k are in the reciprocal axes of the conventional cell.", "The remaining notes are on the crystal's structure and ground state.", "In a crystal of molecules, the gap in r²SCAN+rVV10 was typically 35 to 45% narrower than by G₀W₀ in our tests."], "structure": {"cell": {"a": 6.612, "b": 7.001, "c": 7.927, "alpha": 74.26, "beta": 68.51, "gamma": 85.46}, "sites": [["C", "2i", 0.2028, 0.3814, 0.3431], ["C", "2i", 0.2258, 0.2792, 0.1941], ["C", "2i", 0.2292, 0.9732, 0.1196], ["C", "2i", 0.2493, 0.3826, 0.0102], ["C", "2i", 0.2526, 0.0703, 0.9372], ["C", "2i", 0.2635, 0.2765, 0.8813], ["H", "2i", 0.0571, 0.4716, 0.3598], ["H", "2i", 0.2065, 0.0071, 0.3742], ["H", "2i", 0.2182, 0.8141, 0.1756], ["H", "2i", 0.2627, 0.986, 0.8383], ["H", "2i", 0.2731, 0.6404, 0.836], ["H", "2i", 0.2813, 0.3562, 0.7386], ["H", "2i", 0.3277, 0.2101, 0.5123], ["H", "2i", 0.342, 0.4834, 0.2964], ["O", "2i", 0.1795, 0.2447, 0.5158], ["O", "2i", 0.2556, 0.581, 0.9708], ["N", "2i", 0.2179, 0.0812, 0.2393], ["Cl", "2i", 0.3257, 0.7609, 0.5666]], "relaxed_in": "r²SCAN+rVV10", "starting_structure": "a measured one from the Crystallography Open Database"}, "values": {"r²SCAN_gap_without_the_coupling_eV": 3.17, "r²SCAN_gap_with_the_coupling_eV": 3.17, "valence_top_at": "zone-boundary point k = (0, 0.5, 0.5)", "conduction_bottom_at": "near k = (0.44, −0.31, 0.33)", "valence_spin_splitting_meV": 0, "valence_spin_splitting_coefficient_α_eV_Å": 0, "conduction_spin_splitting_meV": 0, "conduction_spin_splitting_coefficient_α_eV_Å": 0}, "ground_state": {"method": "r²SCAN+rVV10", "program": "dft", "energy_above_hull_meV_per_atom": 207, "magnetic_order": "none"}, "notes_on_the_results": {"notes": ["Without the coupling, neither edge is a threefold level that lies clear of the other bands, so no split-off energy is given.", "The remaining notes are on the crystal's structure and ground state.", "Its volume ends 6% smaller than in the measured structure from which it began. The calculation leaves out thermal and zero-point expansion."]}, "run_times": {"this_property": ["r²SCAN single point, 2 runs (36 atoms): 4 s (36 k-points) and 13 s (144 k-points) on 16 vCPUs (AMD EPYC).", "r²SCAN single point with band energies, 3 runs (36 atoms, 36 k-points): from 8 s (bands at 38 k-points) to 13 s (bands at 140 k-points) on 16 vCPUs (AMD EPYC), summing to 30 s.", "r²SCAN+SOC single point with band energies (36 atoms, 36 k-points, with a search for the band edges over many further k-points): 16 s on 16 vCPUs (Intel Xeon).", "Together these used 17 vCPU-minutes."]}}